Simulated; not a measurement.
{"material": "Pnma TiSi(210) on Fddd TiSi₂(111)", "family": "joints between two conductors", "design": {"substrate": "TiSi2", "film": "TiSi", "fit": 1}, "method": "One abrupt interface between two stoichiometric slabs in vacuum, at 0 K, with the film strained to the substrate. Each crystal was relaxed beforehand in r²SCAN+rVV10 in VASP. The learned potential PET-MAD ranked its faces and endings, and with D3 chose the arrangement, and but for a ferromagnet set the film's thinning and inner displacements and each slab's far face, which DFT holds as they are. r²SCAN+rVV10 in our DFT code (PAW, 480 eV, dipole correction) relaxed up to 6 Å on each side of the interface, and the same atoms of each slab alone, for up to three pairs of endings. The values are those of the pair with the highest work of separation less what its two cuts cost in the potential.", "check_against_measurements": {"summary": "The works were compared with published values for 30 pairs. The 6 pairs of solid elements, whose values rest on estimated surface energies, were 0.27 J/m² off (root mean square), but the 24 of a metal on a carbide, nitride or boride, mostly measured as liquid drops and then raised by 28% (the median by which the solid metals' calculated surface energies exceed their liquids' measured surface tensions), were 1.3 J/m² too high on average, and their differences hardly beat predicting none (1.15 against 1.26 J/m²). The work functions of 41 faces, nearly all of elements, were 0.31 eV off, and 0.11 eV too low on average. Works between other compounds, and the distance, are unchecked. About a fifth of the library was added after this comparison: most of its magnets, ordered alloys and semimetals, every crystal of over 24 atoms, and those with Pr, Nd or a noble gas.", "properties": {"work of separation": {"bar": "missed, with an error in a change of 1.18 J/m², against a bar of 0.45 and 1.44 for predicting no change", "least_change_taken_as_resolved": "1.45 J/m²"}, "contact potential": {"bar": "missed, with an error in a change of 0.41 eV, against a bar of 0.30 and 0.82 for predicting no change", "least_change_taken_as_resolved": "0.45 eV"}}}, "warnings": ["Nothing tests whether the two crystals would react, or whether this interface could be grown. Other faces, endings or oxygen contents can give very different values."], "substrate": {"formula": "TiSi2", "space_group": "Fddd", "lattice_lengths_A": [4.777, 8.226, 8.508], "face": "(111)", "cells_in_the_ending": 1, "outer_planes_before_relaxing": "Si, Si at 0.9 Å, Ti at 1.3 Å, Ti at 2.2 Å", "bare_work_function_eV": 4.58}, "film": {"formula": "TiSi", "space_group": "Pnma", "lattice_lengths_A": [6.5, 3.627, 4.988], "face": "(210)", "cells_in_the_ending": 1, "outer_planes_before_relaxing": "Ti₂Si₂, Ti₂Si₂ at 0.7 Å, Ti₂Si₂ at 2.5 Å", "bare_work_function_eV": 4.44}, "fit": "2 cells of TiSi(210) on 4 of TiSi₂(111), with [001] along [1-10], in 90.0 Å² and 176 atoms; the film is strained by −2.9% and −4.7% in the plane and +1.6% along its normal", "values": {"work_of_separation_J_per_m2": 2.63, "shortest_distance_across_A": 2.38, "contact_potential_eV": -0.14}, "standard_errors": {}, "definitions": {"work_of_separation_J_per_m2": "The energy to part the interface into two relaxed slabs, with the film still strained.", "shortest_distance_across_A": "The shortest distance between an atom of the substrate and one of the film.", "contact_potential_eV": "The film's work function less the substrate's, on the bare faces that join."}, "search": ["the learned potential PET-MAD, with D3's dispersion, relaxed 32 placings, and has a work of separation of 3.21 J/m² for this one", "TiSi₂ ends, before relaxing and in one cell of its face, in Si, Si at 0.9 Å, Ti at 1.3 Å, Ti at 2.2 Å", "TiSi ends, before relaxing and in one cell of its face, in Ti₂Si₂, Ti₂Si₂ at 0.7 Å, Ti₂Si₂ at 2.5 Å"], "other_endings": [], "bonding": "shortest distance across 2.38 Å (Si–Si, the film's atom first); contacts within 1.17 times their covalent radii and 0.7 Å of both atoms' shortest: Si–Si 6.7 per nm² at 2.38–2.58 Å, Ti–Si 15.6 per nm² at 2.42–3.04 Å, Si–Ti 4.4 per nm² at 2.61–2.71 Å, Ti–Ti 4.4 per nm² at 3.02–3.10 Å", "structure": {"cell_A": [[4.756, 0.0, 0.0], [0.042, 18.916, 0.0], [0.0, 0.0, 40.32]], "symbols": "Si Si Ti Ti Si Si Si Si Ti Ti Si Si Si Si Ti Ti Si Si Si Si Ti Ti Si Si Si Si Ti Ti Si Si Si Si Ti Ti Si Si Si Si Ti Ti Si Si Si Si Ti Ti Si Si Si Si Ti Ti Si Si Si Si Ti Ti Si Si Si Si Ti Ti Si Si Si Si Ti Ti Si Si Si Si Ti Ti Si Si Si Si Ti Ti Si Si Si Si Ti Ti Si Si Si Si Ti Ti Si Si Si Si Ti Ti Ti Ti Si Si Si Si Ti Ti Ti Ti Si Si Si Si Ti Ti Ti Ti Si Si Si Si Ti Ti Ti Ti Si Si Si Si Ti Ti Ti Ti Si Si Si Si Ti Ti Ti Ti Si Si Si Si Ti Ti Ti Ti Si Si Si Si Ti Ti Ti Ti Si Si Si Si Ti Ti Ti Ti Si Si Si Si Ti Ti Ti Ti Si Si", "substrate_atoms": 96, "positions_from_the_learned_potential_A": [[2.44, 18.16, 7.15], [0.13, 2.03, 7.73], [1.26, 4.31, 8.07], [2.44, 1.54, 8.87], [3.68, 3.76, 9.48], [0.09, 0.94, 10.21], [1.22, 3.17, 10.48], [2.37, 0.41, 11.46], [3.63, 2.58, 11.77], [1.24, 4.51, 12.67], [1.26, 1.99, 13.0], [3.64, 3.9, 13.93], [3.58, 1.4, 14.21], [1.2, 3.32, 15.14], [1.22, 0.79, 15.46], [3.63, 2.69, 16.39], [3.63, 0.16, 16.71], [1.29, 2.08, 17.66], [2.38, 4.37, 17.86], [3.61, 1.52, 18.82], [0.04, 3.77, 19.11], [1.33, 0.9, 20.08], [2.37, 3.24, 20.25], [3.94, 0.53, 21.1], [3.59, 3.97, 7.15], [1.33, 6.76, 7.73], [2.46, 9.04, 8.07], [3.64, 6.27, 8.87], [0.12, 8.48, 9.48], [1.29, 5.67, 10.21], [2.42, 7.9, 10.48], [3.57, 5.14, 11.46], [0.07, 7.31, 11.77], [2.44, 9.24, 12.67], [2.46, 6.72, 13.0], [0.08, 8.63, 13.93], [0.02, 6.13, 14.21], [2.4, 8.04, 15.14], [2.42, 5.52, 15.46], [0.07, 7.44, 16.35], [0.1, 4.92, 16.69], [2.52, 6.84, 17.61], [3.58, 9.1, 17.8], [0.11, 6.31, 18.78], [1.33, 8.52, 19.09], [2.55, 5.75, 20.02], [3.7, 8.0, 20.18], [0.44, 5.23, 21.09], [0.04, 8.7, 7.15], [2.53, 11.49, 7.73], [3.66, 13.77, 8.07], [0.08, 11.0, 8.87], [1.32, 13.21, 9.48], [2.49, 10.4, 10.21], [3.62, 12.63, 10.48], [4.77, 9.87, 11.46], [1.27, 12.04, 11.77], [3.64, 13.97, 12.67], [3.66, 11.45, 13.0], [1.28, 13.36, 13.93], [1.22, 10.86, 14.21], [3.6, 12.77, 15.14], [3.62, 10.25, 15.46], [1.22, 12.18, 16.36], [1.28, 9.66, 16.68], [3.64, 11.59, 17.59], [4.78, 13.78, 17.9], [1.12, 11.04, 18.74], [2.46, 13.12, 19.25], [3.45, 10.46, 19.94], [0.1, 12.54, 20.58], [0.77, 9.89, 21.03], [1.24, 13.43, 7.15], [3.73, 16.22, 7.73], [0.1, 18.5, 8.07], [1.28, 15.72, 8.87], [2.52, 17.94, 9.48], [3.69, 15.13, 10.21], [0.06, 17.36, 10.48], [1.22, 14.6, 11.46], [2.47, 16.77, 11.77], [0.08, 18.7, 12.67], [0.1, 16.18, 13.0], [2.48, 18.09, 13.93], [2.42, 15.59, 14.21], [0.04, 17.5, 15.14], [0.06, 14.98, 15.46], [2.42, 16.89, 16.4], [2.46, 14.36, 16.7], [0.05, 16.28, 17.65], [1.2, 18.5, 17.94], [2.28, 15.69, 18.79], [3.57, 17.85, 19.27], [4.6, 15.09, 20.04], [1.14, 17.23, 20.62], [1.98, 14.64, 21.06], [1.08, 4.65, 33.17], [0.13, 9.38, 33.17], [4.76, 2.35, 32.7], [1.2, 7.08, 32.7], [3.55, 5.19, 32.2], [2.42, 9.92, 32.2], [2.42, 2.96, 32.32], [3.53, 7.69, 32.32], [1.12, 2.07, 30.5], [0.07, 6.79, 30.5], [0.06, 9.27, 30.43], [1.15, 4.54, 30.43], [3.55, 2.66, 29.85], [2.4, 7.39, 29.85], [2.53, 9.86, 29.68], [3.44, 5.13, 29.68], [1.1, 8.95, 28.08], [0.11, 4.22, 28.08], [0.04, 6.69, 27.94], [1.16, 1.96, 27.94], [3.55, 9.53, 27.39], [2.41, 4.8, 27.39], [2.51, 7.28, 27.27], [3.45, 2.55, 27.28], [1.09, 6.36, 25.67], [0.1, 1.62, 25.68], [0.02, 4.1, 25.51], [1.23, 8.84, 25.48], [3.57, 6.94, 24.92], [2.39, 2.2, 24.95], [2.47, 4.68, 24.85], [3.53, 9.42, 24.8], [1.06, 3.79, 23.17], [0.2, 8.52, 23.12], [4.75, 11.08, 23.04], [1.28, 6.28, 23.18], [3.49, 4.31, 22.58], [2.53, 9.12, 22.49], [2.39, 2.05, 22.29], [3.58, 6.79, 22.26], [1.1, 14.11, 33.17], [0.15, 18.84, 33.17], [4.78, 11.81, 32.7], [1.22, 16.54, 32.7], [3.57, 14.65, 32.2], [2.4, 0.46, 32.2], [2.45, 12.42, 32.32], [3.56, 17.15, 32.32], [1.14, 11.52, 30.5], [0.1, 16.25, 30.5], [0.08, 18.73, 30.43], [1.17, 14.0, 30.43], [3.57, 12.12, 29.85], [2.42, 16.84, 29.85], [2.51, 0.4, 29.68], [3.46, 14.59, 29.68], [1.12, 18.4, 28.08], [0.13, 13.68, 28.08], [0.06, 16.15, 27.94], [1.18, 11.42, 27.94], [3.53, 0.07, 27.39], [2.43, 14.26, 27.39], [2.51, 16.74, 27.24], [3.48, 12.01, 27.23], [1.08, 15.82, 25.63], [0.16, 11.09, 25.62], [0.06, 13.56, 25.47], [1.16, 18.28, 25.5], [3.54, 16.4, 24.85], [2.45, 11.67, 24.81], [2.5, 14.16, 24.84], [3.47, 18.88, 24.86], [1.18, 13.27, 23.12], [4.78, 17.99, 23.15], [4.76, 1.55, 23.2], [1.16, 15.79, 23.08], [3.64, 13.89, 22.61], [2.33, 18.51, 22.63], [2.45, 11.65, 21.98], [3.51, 16.37, 22.0]], "relaxed_positions_A": [[2.44, 18.16, 7.15], [0.13, 2.03, 7.73], [1.26, 4.31, 8.07], [2.44, 1.54, 8.87], [3.68, 3.76, 9.48], [0.09, 0.94, 10.21], [1.22, 3.17, 10.48], [2.37, 0.41, 11.46], [3.63, 2.58, 11.77], [1.24, 4.51, 12.67], [1.26, 1.99, 13.0], [3.64, 3.9, 13.93], [3.58, 1.4, 14.21], [1.2, 3.32, 15.14], [1.22, 0.79, 15.46], [3.61, 2.71, 16.4], [3.62, 0.17, 16.73], [1.28, 2.09, 17.67], [2.37, 4.36, 17.89], [3.6, 1.53, 18.85], [0.01, 3.77, 19.15], [1.32, 0.89, 20.12], [2.35, 3.25, 20.3], [3.92, 0.57, 21.12], [3.59, 3.97, 7.15], [1.33, 6.76, 7.73], [2.46, 9.04, 8.07], [3.64, 6.27, 8.87], [0.12, 8.48, 9.48], [1.29, 5.67, 10.21], [2.42, 7.9, 10.48], [3.57, 5.14, 11.46], [0.07, 7.31, 11.77], [2.44, 9.24, 12.67], [2.46, 6.72, 13.0], [0.08, 8.63, 13.93], [0.02, 6.13, 14.21], [2.4, 8.04, 15.14], [2.42, 5.52, 15.46], [0.06, 7.45, 16.37], [0.08, 4.92, 16.71], [2.51, 6.84, 17.62], [3.6, 9.1, 17.84], [0.13, 6.3, 18.85], [1.3, 8.51, 19.12], [2.56, 5.73, 20.07], [3.7, 8.01, 20.23], [0.45, 5.2, 21.15], [0.04, 8.7, 7.15], [2.53, 11.49, 7.73], [3.66, 13.77, 8.07], [0.08, 11.0, 8.87], [1.32, 13.21, 9.48], [2.49, 10.4, 10.21], [3.62, 12.63, 10.48], [4.77, 9.87, 11.46], [1.27, 12.04, 11.77], [3.64, 13.97, 12.67], [3.66, 11.45, 13.0], [1.28, 13.36, 13.93], [1.22, 10.86, 14.21], [3.6, 12.77, 15.14], [3.62, 10.25, 15.46], [1.2, 12.18, 16.37], [1.27, 9.67, 16.69], [3.6, 11.59, 17.6], [4.75, 13.78, 17.92], [1.1, 11.03, 18.79], [2.41, 13.14, 19.23], [3.42, 10.47, 20.0], [0.07, 12.57, 20.52], [0.77, 9.87, 21.09], [1.24, 13.43, 7.15], [3.73, 16.22, 7.73], [0.1, 18.5, 8.07], [1.28, 15.72, 8.87], [2.52, 17.94, 9.48], [3.69, 15.13, 10.21], [0.06, 17.36, 10.48], [1.22, 14.6, 11.46], [2.47, 16.77, 11.77], [0.08, 18.7, 12.67], [0.1, 16.18, 13.0], [2.48, 18.09, 13.93], [2.42, 15.59, 14.21], [0.04, 17.5, 15.14], [0.06, 14.98, 15.46], [2.4, 16.9, 16.4], [2.45, 14.37, 16.71], [0.03, 16.29, 17.65], [1.19, 18.5, 17.96], [2.28, 15.71, 18.81], [3.57, 17.86, 19.27], [4.59, 15.11, 20.08], [1.12, 17.28, 20.62], [2.02, 14.71, 21.06], [1.08, 4.66, 33.28], [0.12, 9.39, 33.28], [4.75, 2.36, 32.81], [1.19, 7.09, 32.81], [3.54, 5.2, 32.3], [2.42, 9.93, 32.3], [2.42, 2.97, 32.43], [3.53, 7.7, 32.43], [1.12, 2.08, 30.61], [0.07, 6.8, 30.61], [0.05, 9.28, 30.54], [1.15, 4.55, 30.54], [3.55, 2.67, 29.96], [2.39, 7.4, 29.96], [2.52, 9.87, 29.79], [3.43, 5.14, 29.79], [1.09, 8.96, 28.18], [0.1, 4.23, 28.18], [0.03, 6.7, 28.05], [1.15, 1.97, 28.05], [3.55, 9.54, 27.5], [2.41, 4.81, 27.5], [2.5, 7.29, 27.36], [3.45, 2.56, 27.36], [1.09, 6.35, 25.76], [0.08, 1.62, 25.77], [0.01, 4.1, 25.61], [1.21, 8.83, 25.57], [3.56, 6.9, 25.01], [2.37, 2.17, 25.02], [2.46, 4.66, 24.94], [3.52, 9.4, 24.88], [1.03, 3.77, 23.26], [0.21, 8.5, 23.2], [4.74, 11.04, 23.14], [1.27, 6.26, 23.25], [3.47, 4.28, 22.66], [2.53, 9.06, 22.56], [2.35, 2.04, 22.35], [3.58, 6.76, 22.34], [1.1, 14.12, 33.28], [0.14, 18.85, 33.28], [4.77, 11.82, 32.81], [1.22, 16.55, 32.81], [3.56, 14.66, 32.3], [2.4, 0.47, 32.3], [2.44, 12.43, 32.43], [3.55, 17.16, 32.43], [1.14, 11.53, 30.61], [0.09, 16.26, 30.61], [0.07, 18.74, 30.54], [1.17, 14.01, 30.54], [3.57, 12.13, 29.96], [2.42, 16.85, 29.96], [2.5, 0.41, 29.79], [3.46, 14.6, 29.79], [1.11, 18.42, 28.18], [0.13, 13.69, 28.18], [0.05, 16.16, 28.05], [1.18, 11.43, 28.05], [3.52, 0.08, 27.5], [2.43, 14.27, 27.5], [2.51, 16.75, 27.34], [3.47, 12.02, 27.32], [1.09, 15.8, 25.72], [0.15, 11.08, 25.72], [0.06, 13.55, 25.57], [1.16, 18.27, 25.6], [3.55, 16.37, 24.95], [2.44, 11.64, 24.93], [2.5, 14.14, 24.9], [3.46, 18.86, 24.94], [1.17, 13.24, 23.19], [4.78, 17.97, 23.24], [4.72, 1.54, 23.26], [1.16, 15.75, 23.15], [3.62, 13.82, 22.63], [2.33, 18.49, 22.69], [2.44, 11.57, 22.16], [3.51, 16.33, 22.15]], "largest_force_eV_per_A": 0.04}, "run_times": ["structure search with the learned potential PET-MAD and D3 (176 atoms): 330 s on 16 vCPUs (AMD EPYC).", "r²SCAN+rVV10 relaxation of a slab in our DFT code, 3 runs (80 to 176 atoms): 63 to 509 s each on 16 vCPUs (AMD EPYC, Intel Xeon).", "r²SCAN+rVV10 single point of a slab in our DFT code, 3 runs (80 to 176 atoms): 86 to 276 s each on 16 vCPUs (AMD EPYC, Intel Xeon)."]}